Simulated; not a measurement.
{"formula": "Ca4TaN4", "space_group": "P-1", "property": "band gap and magnetic moments under pressure", "method": {"name": "r²SCAN, from cells of slightly less and more volume with the shape and atoms relaxed, at 0 K", "program": "dft", "known_error": "In our tests of r²SCAN on nine mostly stiff crystals without moments, the gap's dE/d ln V was on average 1.0 eV from the measured one and its dE/dP 7 meV per GPa, though a soft crystal's error per GPa can be many times that, and those tests say nothing of a magnet's slopes."}, "notes": ["The slopes leave out spin–orbit coupling, which can change them.", "The remaining notes are on the crystal's structure and ground state.", "r²SCAN can choose the wrong magnetic order, or give one to a crystal that really has none."], "caution": "The crystal's structure or ground state is in some doubt; see the notes after the results.", "values": {"gap_slope_with_pressure_meV_per_GPa": 16.1, "gap_slope_with_log_volume_eV": -1.47, "least_direct_gap_slope_with_log_volume_eV": 1.35, "log_moment_slope_with_log_volume": -0.03, "hydrostatic_bulk_modulus_GPa": 91.1}, "structure": {"cell": {"a": 6.036, "b": 6.044, "c": 9.164, "alpha": 72.17, "beta": 82.17, "gamma": 69.2}, "sites": [["Ca", "2i", 0.2401, 0.4537, 0.1017], ["Ca", "2i", 0.2565, 0.8832, 0.3044], ["Ca", "2i", 0.2377, 0.2637, 0.5125], ["Ca", "2i", 0.2554, 0.0336, 0.9198], ["Ta", "2i", 0.2809, 0.6512, 0.7386], ["N", "2i", 0.0256, 0.7872, 0.8766], ["N", "2i", 0.166, 0.6602, 0.5489], ["N", "2i", 0.4728, 0.3278, 0.8709], ["N", "2i", 0.4817, 0.8631, 0.7017]], "relaxed_in": "r²SCAN", "starting_structure": "a calculated one from the Open Quantum Materials Database"}, "ground_state": {"method": "r²SCAN", "program": "dft", "energy_above_hull_meV_per_atom": 0, "band_gap_eV": 0.07, "band_gap_with_spin_orbit_eV": 0.07, "magnetic_order": "ferromagnetic", "kind_of_order_is_decided_in_this_method": false}, "notes_on_the_results": {"notes": ["With 1% less and more volume (steps of 0.01 in ln V), and the shape and atoms relaxed, in the same magnetic order, the pressure changes by +0.93 and −0.89 GPa, which is a bulk modulus of 91.1 GPa. Each 1% of volume changes a by 0.32%, b by 0.28% and c by 0.41%, and the angles too.", "The r²SCAN gap changes by +15 meV when squeezed and by −14 meV when stretched, so dE/d ln V is −1.47 eV and dE/dP is 16.1 meV per GPa.", "The least direct gap changes by −13 meV when squeezed and by +14 meV when stretched, so its dE/d ln V is 1.35 eV and its dE/dP is −14.8 meV per GPa.", "The integral of the spin density's size, which is 0.11 μB per atom, changes by +0.02% when squeezed and by −0.03% when stretched, so d ln m/d ln V is −0.03. The net moment doesn't change.", "The remaining notes are on the crystal's structure and ground state.", "The magnetic order is undecided, since no order with opposed spins was tried.", "In r²SCAN, a gap as narrow as this crystal's is often half the real one, or less."]}, "run_times": {"this_property": ["r²SCAN relaxation in a fixed cell, 11 runs (18 atoms, 140 k-points, spin-polarised): from 43 s (3 steps) to 98 s (5 steps) on 16 vCPUs (AMD EPYC), summing to 12 min.", "r²SCAN single point with band energies, 3 runs (18 atoms, 140 k-points, spin-polarised): from 31 s (bands at 238 k-points) to 59 s (bands at 484 k-points) on 16 vCPUs (AMD EPYC), summing to 2.2 min.", "Together these used 3.9 vCPU-hours."]}}